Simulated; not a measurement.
{"series": "Guests making the same hops into vacancies of amorphous Ti₃₅Si₂₂N₄₃: hop 4, between sites of Ti", "what_changes": "the guest", "about": "These values are gathered from the members' own records, and the series may have further members that aren't given here. A pair of members is compared in the methods that have both. The methods disagree on it if two put it in opposite orders, each by more than any stated margin, and it's otherwise too close to tell if one is within that margin. Signs are counted likewise. A percentage is null where the mean size is within the margin. Agreement between methods doesn't show that they're right.", "quantities": [{"quantity": "the energy of putting the guest on that site, against both elements, in eV", "methods_and_checks": ["Plane-wave PAW DFT, on paths that a learned potential proposed, in cells of 100 to 120 atoms that learned potentials quenched. The other methods are single points on them, and PBEsol's and RPBE's are scaled to their own volumes. This sort of host hasn't been checked. In metallic glasses, changes between guests in the main method's mean activation over the host's own atom missed those in measured activation energies of diffusion by 105% of their size. Sites differ, and one guest's barriers in one host scatter by a median 60% of their mean."]}, {"quantity": "the guest's binding to the vacancy, positive where they attract, in eV", "methods_and_checks": ["Plane-wave PAW DFT, on paths that a learned potential proposed, in cells of 100 to 120 atoms that learned potentials quenched. The other methods are single points on them, and PBEsol's and RPBE's are scaled to their own volumes. This sort of host hasn't been checked. In metallic glasses, changes between guests in the main method's mean activation over the host's own atom missed those in measured activation energies of diffusion by 105% of their size. Sites differ, and one guest's barriers in one host scatter by a median 60% of their mean."]}, {"quantity": "the hop's barrier, in eV", "methods_and_checks": ["Plane-wave PAW DFT, on paths that a learned potential proposed, in cells of 100 to 120 atoms that learned potentials quenched. The other methods are single points on them, and PBEsol's and RPBE's are scaled to their own volumes. This sort of host hasn't been checked. In metallic glasses, changes between guests in the main method's mean activation over the host's own atom missed those in measured activation energies of diffusion by 105% of their size. Sites differ, and one guest's barriers in one host scatter by a median 60% of their mean."]}, {"quantity": "the energy of forming the vacancy beside the guest and making the hop, over that for the host's own atom, in eV", "methods_and_checks": ["Plane-wave PAW DFT, on paths that a learned potential proposed, in cells of 100 to 120 atoms that learned potentials quenched. The other methods are single points on them, and PBEsol's and RPBE's are scaled to their own volumes. This sort of host hasn't been checked. In metallic glasses, changes between guests in the main method's mean activation over the host's own atom missed those in measured activation energies of diffusion by 105% of their size. Sites differ, and one guest's barriers in one host scatter by a median 60% of their mean."]}]}